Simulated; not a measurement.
{"formula": "BiGaHfO5", "space_group": "C2/c", "property": "lattice thermal conductivity", "of": {"temperature_K": 300}, "method": {"name": "harmonic phonons by finite displacements in r²SCAN", "program": "Our DFT code for the forces and phonopy 4.13 for the interpolation, with our own scripts for the force constants and sums", "known_error": "In our tests of r²SCAN, 11 of 136 crystals with a measured structure had an imaginary mode, and in 7 crystals whose lowest mode was at 20i to 73i cm⁻¹, VASP's lay within 9 cm⁻¹ of it."}, "notes": ["The vibrations are calculated without spin–orbit coupling, which can shift them with such heavy atoms.", "The remaining notes are on the crystal's structure and ground state.", "With spin–orbit coupling a gap in r²SCAN is usually too narrow, so it needn't be nearer the real one than the gap without."], "caution": "Some of these results are doubtful; see the notes after them.", "structure": {"cell": {"a": 6.813, "b": 9.294, "c": 7.462, "beta": 113.07}, "sites": [["Bi", "4e", 0, 0.3276, 0.25], ["Ga", "4e", 0, 0.678, 0.25], ["Hf", "4a", 0, 0, 0], ["O", "4e", 0, 0.0882, 0.25], ["O", "8f", 0.1156, 0.2067, 0.6142], ["O", "8f", 0.1847, 0.4446, 0.9284]], "relaxed_in": "r²SCAN", "starting_structure": "a calculated one from the Alexandria database"}, "values": {"conductivity_W_per_m_K": null}, "ground_state": {"method": "r²SCAN", "program": "our DFT code", "energy_above_hull_meV_per_atom": 80, "magnetic_order": "none"}, "notes_on_the_results": {"notes": ["No conductivity was calculated, since the Boltzmann equation needs every phonon to be real.", "There are imaginary modes at 6 of the 6 wavevectors that were calculated. The lowest calculated mode is 109i cm⁻¹ at Γ. It has 46% of its kinetic energy on Bi and 39% on O. O moves furthest. So the crystal would distort at 0 K, unless zero-point motion prevents it. Heat can make such a structure stable, which harmonic phonons can't show.", "The remaining notes are on the crystal's structure and ground state.", "Without spin–orbit coupling, a wide gap in r²SCAN of an oxide of Bi is typically within about 10% of the measured edge of absorption."]}, "run_times": {"this_property": ["Our DFT code, r²SCAN single point (16 atoms, 128 k-points): 24 s on 4 vCPUs (AMD EPYC).", "Our DFT code, r²SCAN single point, 121 runs: from 12 s (16 atoms, 128 k-points) to 45 s (32 atoms, 64 k-points) on 16 vCPUs (AMD EPYC), summing to 58 min.", "Our DFT code, r²SCAN DFPT permittivity and Born charges with their ground state (16 atoms, 84 k-points, further k-points of its own for the field's response): 28 s on 16 vCPUs (AMD EPYC).", "phonopy, phonon spectrum and thermal properties from given force constants (16 atoms): 5 s on 4 vCPUs (AMD EPYC).", "phonopy, phonon density of states from given force constants (16 atoms): 3 s on 4 vCPUs (AMD EPYC).", "Together these used 16 vCPU-hours."]}}